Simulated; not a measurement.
{"material": "amorphous Ga₀.₅Si₀.₅O₁.₀₇N₀.₄₆ on monolayer MoS₂", "family": "amorphous insulators on monolayer channels", "design": {"channel": "MoS2", "host": "Si", "guest": "Ga", "share": 0.5, "nitrogen": 0.3}, "what": "one periodic stack of amorphous Ga₀.₅Si₀.₅O₁.₀₇N₀.₄₆ and monolayer MoS₂, with two interfaces", "formula": "Ga27Mo12H8N25O61S24Si27", "method": "A stack is periodic, with one perfect trigonal prismatic sheet of 12 formula units between the two faces of a film of the insulator. The film was melted and quenched alone by the learned potential PET-MAD, with every mass set to 25 u, and four hydrogens on each face, which extra anions balance (two H₂O in an oxide). Restraints kept it within 21 Å, the anions apart, and each hydrogen on an anion near its face. That potential, with D3's dispersion, laid the sheet on the film and set the stack's height. Then r²SCAN+rVV10 relaxed its atoms for up to about eight steps at Γ, and r²SCAN at one other k-point lined up the sheet and the film's middle by the potentials at their atoms. The insulator's edges are medians over 6 cells of the glass alone, which PET-MAD quenched and r²SCAN relaxed. They are from PBE0 with 1/ε∞ of exact exchange, in one snapshot of PET-MAD's zero-point and 300 K vibrations. The sheet is cut from the 2H crystal, as r²SCAN+rVV10 relaxes that. Its edges are the free sheet's in HSE06, each moved as spin–orbit coupling moves r²SCAN's. The code is our DFT code, but for the crystal, the spin–orbit shifts and the glass's ε∞, which are VASP's.", "check_against_measurements": {"summary": "This method failed its check, against 20 barriers for holes by photoemission on MoS₂ and WS₂ of one or more layers. A change of insulator was 1.31 eV off (root mean square), where 0.5 was allowed and predicting no change gives 1.28. The values were 1.0 eV off, and the worst, one each of TiO₂ and ZnO, 2.5 eV. Three changes of channel on silica were 0.95 eV off, against 0.57. Six conduction edges by internal photoemission were from 0.4 eV too low to 1.4 eV too high. These figures are from before hydrogen was tethered to the anions in the melt. The channel's gap, which the barrier for electrons subtracts, is unchecked, as are the density, the permittivity and the bonds.", "properties": {}}, "caveats": ["The barriers rest on the dipoles of the film's faces, which the potential and the assumed amount of hydrogen set, and the standard errors leave that out. The potential feels no long-range field, and nothing keeps a film unpolarised. So a stack's barriers are for the film's middle, between faces whose own can differ by 2 eV. An insulator that is grown on a sheet may meet it quite differently, and its screening of the sheet's gap isn't included.", "A stack has a gap if r²SCAN gives it over 0.3 eV at its one k-point. The others are averaged in, and the mean is unsound if they are the majority.", "By our own rule, a cell is partly crystallised if its cations' strongest Bragg peak is over half a perfect crystal's. Glassy ones have 0.15 to 0.4 of it, and some lie between.", "The hybrid's gaps of these glasses can miss those of real films by about 2 eV either way. Silica's is 9.9 eV against a measured 8.9 (Afanas'ev and Stesmans, 2000).", "The quick quench leaves defects in some films, such as molecules of water, or silicon with under four anions."], "against_photoemission": "This very pair wasn't compared. In the check's SiO₂ on monolayer MoS₂, the insulator's conduction edge over the channel's valence edge is 1.41 eV above one group's measured value. In the check's SiO₂ on multilayer MoS₂, the insulator's conduction edge over the channel's valence edge is 0.97 eV above one group's measured value. Nitrogen moves the valence edge, and this design may miss by another amount.", "this_stack": {"electron_barrier_ev": 1.147, "hole_barrier_ev": 2.057, "r2scan_gap_at_one_k_point_ev": 1.796}, "mean_of_all_stacks": {"electron_barrier_ev": 1.53, "hole_barrier_ev": 1.676, "percent_with_a_gap": 81.25}, "partly_crystallised": false, "strongest_bragg_peak_of_the_cations": 0.235, "closest_pair_across_without_hydrogen": {"atoms": "S–O", "angstrom": 2.92}, "hydrogens_on_no_anion": 0, "oxygens_with_two_or_more_hydrogens": 0, "silicons_with_under_four_anions": 0, "quench_ps": 14.7, "structure_from_learned_potential": {"lattice_angstrom": [[11.0, 0.0, 0.0], [-5.5, 9.526, 0.0], [0.0, 0.0, 28.033]], "sites_fractional": [["Mo", 0.1571, 0.6531, 0.0642], ["S", 0.8235, 0.3198, 0.009], ["S", 0.8229, 0.3198, 0.1199], ["Mo", 0.3247, 0.9859, 0.0638], ["S", 0.99, 0.6521, 0.0087], ["S", 0.9903, 0.6524, 0.1197], ["Mo", 0.1556, 0.1526, 0.0646], ["S", 0.8231, 0.8199, 0.0089], ["S", 0.8231, 0.8198, 0.1198], ["Mo", 0.3228, 0.4855, 0.0643], ["S", 0.9897, 0.1532, 0.0092], ["S", 0.9895, 0.1532, 0.1201], ["Mo", 0.4902, 0.82, 0.0644], ["S", 0.1565, 0.4858, 0.0089], ["S", 0.1568, 0.487, 0.1198], ["Mo", 0.4892, 0.3181, 0.0644], ["S", 0.1569, 0.9864, 0.0088], ["S", 0.1588, 0.9871, 0.1189], ["Mo", 0.6566, 0.6529, 0.0644], ["S", 0.3216, 0.3168, 0.0097], ["S", 0.3225, 0.3194, 0.1198], ["Mo", 0.8234, 0.9867, 0.0645], ["S", 0.4903, 0.6532, 0.009], ["S", 0.49, 0.6533, 0.1198], ["Mo", 0.6569, 0.1532, 0.0643], ["S", 0.3241, 0.8192, 0.0087], ["S", 0.3235, 0.8198, 0.1196], ["Mo", 0.8236, 0.4857, 0.0644], ["S", 0.4907, 0.1531, 0.0085], ["S", 0.4896, 0.1519, 0.1195], ["Mo", 0.9899, 0.8188, 0.0641], ["S", 0.6565, 0.486, 0.0091], ["S", 0.6566, 0.4861, 0.1199], ["Mo", 0.9895, 0.3195, 0.0645], ["S", 0.6572, 0.9867, 0.009], ["S", 0.6566, 0.9869, 0.1199], ["Si", 0.5833, 0.4551, 0.6768], ["O", 0.1655, 0.3075, 0.734], ["N", 0.0555, 0.3153, 0.2497], ["O", 0.457, 0.5154, 0.567], ["N", 0.8738, 0.8501, 0.6425], ["O", 0.8709, 0.2187, 0.5443], ["Si", 0.3036, 0.4115, 0.6995], ["N", 0.9227, 0.9391, 0.467], ["N", 0.8775, 0.5632, 0.3479], ["Ga", 0.019, 0.9639, 0.3394], ["N", 0.9326, 0.7023, 0.4741], ["O", 0.6645, 0.7905, 0.4332], ["N", 0.3847, 0.3836, 0.8096], ["O", 0.4546, 0.0541, 0.6112], ["Ga", 0.9847, 0.3092, 0.6068], ["O", 0.0617, 0.0147, 0.7173], ["O", 0.6872, 0.2932, 0.5861], ["Si", 0.8577, 0.4116, 0.3725], ["O", 0.0356, 0.3089, 0.8226], ["Si", 0.2564, 0.6448, 0.3902], ["Si", 0.1125, 0.0607, 0.562], ["O", 0.2957, 0.3253, 0.4594], ["Ga", 0.7541, 0.5997, 0.5008], ["Si", 0.4362, 0.0725, 0.269], ["Ga", 0.5071, 0.934, 0.3548], ["N", 0.0705, 0.8319, 0.3095], ["Ga", 0.2937, 0.3721, 0.5879], ["Ga", 0.3494, 0.8851, 0.6417], ["O", 0.3832, 0.8773, 0.4902], ["O", 0.4326, 0.1879, 0.3087], ["O", 0.6979, 0.2838, 0.3722], ["Ga", 0.6566, 0.0021, 0.6697], ["Ga", 0.6977, 0.8494, 0.7454], ["Si", 0.4477, 0.3315, 0.4548], ["O", 0.548, 0.1923, 0.2327], ["Ga", 0.0048, 0.5874, 0.4707], ["Si", 0.0391, 0.88, 0.4752], ["O", 0.2693, 0.3652, 0.3209], ["Si", 0.1236, 0.9318, 0.2588], ["O", 0.4437, 0.0334, 0.3927], ["O", 0.9891, 0.6729, 0.7227], ["N", 0.4712, 0.8618, 0.6812], ["O", 0.3195, 0.1514, 0.7497], ["O", 0.2409, 0.7235, 0.6082], ["O", 0.8541, 0.4304, 0.5106], ["Ga", 0.8346, 0.1316, 0.3639], ["O", 0.1729, 0.4497, 0.5858], ["O", 0.728, 0.7024, 0.7583], ["Si", 0.0375, 0.6647, 0.3197], ["Si", 0.9434, 0.3773, 0.8067], ["O", 0.1979, 0.8719, 0.6814], ["O", 0.8191, 0.3503, 0.2526], ["Si", 0.5733, 0.205, 0.6281], ["O", 0.2164, 0.2232, 0.5484], ["Ga", 0.5254, 0.5857, 0.7818], ["O", 0.7112, 0.9739, 0.5045], ["Ga", 0.9858, 0.1454, 0.7109], ["Si", 0.4421, 0.3033, 0.7672], ["O", 0.854, 0.1675, 0.4335], ["Ga", 0.5059, 0.3292, 0.2528], ["Si", 0.9698, 0.3903, 0.2763], ["N", 0.588, 0.2924, 0.7797], ["N", 0.5874, 0.6343, 0.3509], ["O", 0.3226, 0.566, 0.6961], ["Si", 0.8225, 0.4387, 0.5696], ["O", 0.7874, 0.5683, 0.5674], ["Si", 0.511, 0.5825, 0.5159], ["O", 0.1054, 0.0668, 0.279], ["N", 0.4651, 0.4297, 0.7229], ["O", 0.3564, 0.3277, 0.2294], ["O", 0.6191, 0.5892, 0.6459], ["N", 0.9448, 0.334, 0.3387], ["N", 0.5632, 0.4836, 0.4814], ["Ga", 0.1163, 0.3272, 0.3591], ["O", 0.8, 0.3179, 0.8397], ["Ga", 0.9809, 0.1024, 0.4369], ["O", 0.5997, 0.6198, 0.8466], ["O", 0.0433, 0.5461, 0.8149], ["N", 0.2533, 0.4839, 0.3983], ["Ga", 0.1809, 0.2902, 0.8041], ["O", 0.8829, 0.3366, 0.7514], ["Ga", 0.7487, 0.7016, 0.6021], ["Ga", 0.3503, 0.9996, 0.453], ["Si", 0.249, 0.4433, 0.46], ["O", 0.0158, 0.8477, 0.2161], ["O", 0.7244, 0.4682, 0.7037], ["Si", 0.7468, 0.8573, 0.4831], ["N", 0.686, 0.9538, 0.3554], ["Ga", 0.0625, 0.9172, 0.6604], ["O", 0.4142, 0.7581, 0.3807], ["N", 0.5094, 0.7376, 0.7621], ["N", 0.9392, 0.0223, 0.563], ["O", 0.4439, 0.1885, 0.4677], ["Ga", 0.4152, 0.4803, 0.3634], ["Si", 0.1382, 0.5799, 0.5838], ["O", 0.9285, 0.4406, 0.4258], ["O", 0.1585, 0.8873, 0.7745], ["Si", 0.3942, 0.7259, 0.72], ["O", 0.1978, 0.6643, 0.4428], ["Ga", 0.1977, 0.2701, 0.2626], ["N", 0.3717, 0.6, 0.4892], ["O", 0.4651, 0.3456, 0.394], ["N", 0.1143, 0.0979, 0.8107], ["O", 0.2843, 0.9902, 0.2426], ["N", 0.9826, 0.1727, 0.6453], ["O", 0.6679, 0.4847, 0.2769], ["Ga", 0.4795, 0.4332, 0.8709], ["Ga", 0.7113, 0.2969, 0.7303], ["O", 0.3731, 0.4342, 0.9186], ["O", 0.163, 0.0301, 0.6121], ["N", 0.9663, 0.4746, 0.6012], ["O", 0.1644, 0.9325, 0.4354], ["N", 0.7229, 0.9888, 0.6074], ["O", 0.1527, 0.6576, 0.3545], ["Si", 0.3006, 0.7105, 0.492], ["O", 0.1529, 0.6311, 0.5253], ["O", 0.837, 0.8193, 0.3554], ["O", 0.2879, 0.3378, 0.65], ["Si", 0.6838, 0.8037, 0.3747], ["Ga", 0.5082, 0.2125, 0.3693], ["Si", 0.8836, 0.0028, 0.622], ["O", 0.1256, 0.9533, 0.5239], ["Si", 0.7985, 0.048, 0.553], ["N", 0.6845, 0.724, 0.526], ["Ga", 0.8247, 0.6099, 0.7513], ["Ga", 0.7388, 0.61, 0.3354], ["O", 0.4749, 0.9678, 0.2941], ["O", 0.5202, 0.3084, 0.6476], ["O", 0.5978, 0.3638, 0.8749], ["N", 0.7889, 0.0221, 0.7195], ["O", 0.042, 0.5638, 0.2763], ["O", 0.0917, 0.3671, 0.4791], ["N", 0.0222, 0.1266, 0.3714], ["Si", 0.6924, 0.376, 0.8293], ["O", 0.2542, 0.7219, 0.7426], ["Si", 0.161, 0.0335, 0.7648], ["O", 0.7929, 0.5415, 0.8126], ["O", 0.6598, 0.1853, 0.6744], ["Si", 0.1509, 0.7805, 0.7327], ["Ga", 0.8992, 0.2993, 0.4818], ["H", 0.0245, 0.2911, 0.2151], ["H", 0.7405, 0.4598, 0.2697], ["H", 0.047, 0.8763, 0.1837], ["H", 0.7362, 0.2612, 0.2444], ["H", 0.3501, 0.5071, 0.9139], ["H", 0.0232, 0.0428, 0.8285], ["H", 0.9884, 0.5891, 0.8234], ["H", 0.6944, 0.6345, 0.8438]]}, "structure_after_r2scan": {"lattice_angstrom": [[11.0, 0.0, 0.0], [-5.5, 9.526, 0.0], [0.0, 0.0, 28.033]], "sites_fractional": [["Mo", 0.0909, 0.6208, 0.0663], ["S", 0.7572, 0.2873, 0.0107], ["S", 0.7575, 0.2871, 0.1223], ["Mo", 0.2587, 0.9539, 0.0657], ["S", 0.9236, 0.6193, 0.0104], ["S", 0.9242, 0.6207, 0.122], ["Mo", 0.0902, 0.1213, 0.0659], ["S", 0.7564, 0.7865, 0.0105], ["S", 0.7581, 0.787, 0.122], ["Mo", 0.2574, 0.4536, 0.0664], ["S", 0.9231, 0.1206, 0.0104], ["S", 0.9242, 0.1207, 0.122], ["Mo", 0.4242, 0.7871, 0.0668], ["S", 0.0909, 0.4539, 0.0107], ["S", 0.0905, 0.454, 0.122], ["Mo", 0.4232, 0.2866, 0.0665], ["S", 0.0908, 0.9539, 0.0101], ["S", 0.0917, 0.9547, 0.12], ["Mo", 0.5906, 0.6201, 0.0666], ["S", 0.2568, 0.2867, 0.0108], ["S", 0.2558, 0.2864, 0.122], ["Mo", 0.7574, 0.9536, 0.0664], ["S", 0.4242, 0.6209, 0.0111], ["S", 0.424, 0.62, 0.1224], ["Mo", 0.5909, 0.1208, 0.0665], ["S", 0.2583, 0.7866, 0.0105], ["S", 0.2573, 0.7877, 0.1221], ["Mo", 0.7573, 0.4536, 0.0666], ["S", 0.4252, 0.1215, 0.0103], ["S", 0.4233, 0.1196, 0.1219], ["Mo", 0.9233, 0.7861, 0.0658], ["S", 0.5906, 0.4534, 0.0109], ["S", 0.5901, 0.4529, 0.1225], ["Mo", 0.9237, 0.2872, 0.0663], ["S", 0.5905, 0.9537, 0.0109], ["S", 0.5912, 0.9542, 0.1223], ["Si", 0.5987, 0.4644, 0.6769], ["O", 0.1809, 0.3169, 0.7334], ["N", 0.077, 0.3261, 0.25], ["O", 0.4746, 0.5217, 0.5661], ["N", 0.8893, 0.8605, 0.6411], ["O", 0.8876, 0.2288, 0.5424], ["Si", 0.3196, 0.4206, 0.6991], ["N", 0.94, 0.9554, 0.4643], ["N", 0.8953, 0.5693, 0.3489], ["Ga", 0.0402, 0.9736, 0.3454], ["N", 0.95, 0.7155, 0.4728], ["O", 0.6797, 0.7967, 0.4326], ["N", 0.3999, 0.3932, 0.8098], ["O", 0.4707, 0.0654, 0.6106], ["Ga", 0.0007, 0.3173, 0.6054], ["O", 0.0799, 0.0257, 0.7153], ["O", 0.7034, 0.3039, 0.5857], ["Si", 0.8753, 0.416, 0.372], ["O", 0.0549, 0.323, 0.8224], ["Si", 0.2747, 0.6491, 0.3892], ["Si", 0.1273, 0.0708, 0.5601], ["O", 0.3172, 0.3289, 0.4578], ["Ga", 0.7729, 0.6122, 0.5005], ["Si", 0.4516, 0.0795, 0.268], ["Ga", 0.5257, 0.9407, 0.3537], ["N", 0.0918, 0.8407, 0.3135], ["Ga", 0.3105, 0.381, 0.5878], ["Ga", 0.3659, 0.8947, 0.64], ["O", 0.3929, 0.8792, 0.4885], ["O", 0.4517, 0.1969, 0.3078], ["O", 0.7155, 0.2885, 0.3718], ["Ga", 0.6725, 0.012, 0.6696], ["Ga", 0.7123, 0.8582, 0.7442], ["Si", 0.4704, 0.3386, 0.4538], ["O", 0.5609, 0.1972, 0.2307], ["Ga", 0.0186, 0.5976, 0.4696], ["Si", 0.0543, 0.894, 0.4724], ["O", 0.2895, 0.3696, 0.321], ["Si", 0.1386, 0.9392, 0.2627], ["O", 0.4588, 0.0381, 0.3912], ["O", 0.0018, 0.6822, 0.7213], ["N", 0.4866, 0.8706, 0.6798], ["O", 0.3358, 0.1624, 0.749], ["O", 0.2619, 0.7358, 0.6036], ["O", 0.8686, 0.4413, 0.5102], ["Ga", 0.8532, 0.1344, 0.3659], ["O", 0.1896, 0.4584, 0.5841], ["O", 0.7432, 0.7127, 0.7587], ["Si", 0.0546, 0.6706, 0.3203], ["Si", 0.9609, 0.3895, 0.8064], ["O", 0.2108, 0.8765, 0.6785], ["O", 0.8345, 0.3524, 0.253], ["Si", 0.5897, 0.2156, 0.628], ["O", 0.23, 0.2346, 0.5473], ["Ga", 0.5395, 0.5953, 0.7823], ["O", 0.7247, 0.9819, 0.5038], ["Ga", 0.0024, 0.1548, 0.7097], ["Si", 0.4578, 0.3133, 0.7675], ["O", 0.8567, 0.1696, 0.4337], ["Ga", 0.5231, 0.3362, 0.2514], ["Si", 0.9868, 0.3968, 0.2764], ["N", 0.6036, 0.3024, 0.78], ["N", 0.6068, 0.6406, 0.3507], ["O", 0.3379, 0.5746, 0.6946], ["Si", 0.8383, 0.4499, 0.5696], ["O", 0.8053, 0.5807, 0.567], ["Si", 0.5277, 0.5883, 0.5149], ["O", 0.1252, 0.0759, 0.2832], ["N", 0.4805, 0.4395, 0.7229], ["O", 0.3718, 0.3321, 0.2284], ["O", 0.6342, 0.5983, 0.6458], ["N", 0.9635, 0.3401, 0.3386], ["N", 0.5831, 0.4912, 0.4807], ["Ga", 0.135, 0.3329, 0.3582], ["O", 0.8177, 0.3294, 0.8395], ["Ga", 0.0093, 0.1362, 0.443], ["O", 0.61, 0.6285, 0.8475], ["O", 0.0601, 0.5587, 0.815], ["N", 0.2725, 0.4897, 0.3977], ["Ga", 0.1959, 0.2984, 0.8034], ["O", 0.8998, 0.349, 0.7512], ["Ga", 0.7622, 0.711, 0.602], ["Ga", 0.3646, 0.0049, 0.4512], ["Si", 0.2649, 0.4419, 0.4585], ["O", 0.0225, 0.8503, 0.2227], ["O", 0.7394, 0.4773, 0.7036], ["Si", 0.765, 0.8691, 0.4817], ["N", 0.7033, 0.959, 0.3543], ["Ga", 0.078, 0.9266, 0.6588], ["O", 0.4313, 0.7649, 0.38], ["N", 0.5241, 0.7465, 0.761], ["N", 0.9532, 0.0308, 0.5613], ["O", 0.4651, 0.1942, 0.466], ["Ga", 0.4351, 0.4864, 0.3627], ["Si", 0.1543, 0.5881, 0.5827], ["O", 0.9441, 0.4465, 0.4261], ["O", 0.1757, 0.897, 0.7718], ["Si", 0.4095, 0.7344, 0.7186], ["O", 0.2113, 0.6664, 0.441], ["Ga", 0.2156, 0.2751, 0.2631], ["N", 0.3812, 0.5991, 0.4885], ["O", 0.4885, 0.3544, 0.3931], ["N", 0.1283, 0.1056, 0.809], ["O", 0.2968, 0.996, 0.2436], ["N", 0.0018, 0.1822, 0.6439], ["O", 0.6855, 0.4899, 0.2765], ["Ga", 0.4946, 0.4402, 0.8713], ["Ga", 0.7266, 0.3063, 0.7306], ["O", 0.3898, 0.4287, 0.9216], ["O", 0.1769, 0.0371, 0.6097], ["N", 0.9831, 0.4841, 0.6005], ["O", 0.1801, 0.9436, 0.4323], ["N", 0.7393, 0.0014, 0.6066], ["O", 0.1693, 0.655, 0.3527], ["Si", 0.3124, 0.7122, 0.4904], ["O", 0.1632, 0.6307, 0.523], ["O", 0.8557, 0.8261, 0.3558], ["O", 0.3043, 0.3462, 0.6497], ["Si", 0.7019, 0.8105, 0.3742], ["Ga", 0.5265, 0.2182, 0.3683], ["Si", 0.8992, 0.013, 0.6209], ["O", 0.1441, 0.9691, 0.5205], ["Si", 0.8127, 0.0574, 0.5519], ["N", 0.7, 0.7335, 0.5246], ["Ga", 0.839, 0.6195, 0.7514], ["Ga", 0.7583, 0.6172, 0.3349], ["O", 0.4926, 0.9765, 0.2933], ["O", 0.5357, 0.3186, 0.6471], ["O", 0.6161, 0.375, 0.8753], ["N", 0.8054, 0.0321, 0.7186], ["O", 0.0528, 0.5697, 0.2757], ["O", 0.0985, 0.3391, 0.4717], ["N", 0.0402, 0.1374, 0.3753], ["Si", 0.7092, 0.3868, 0.8294], ["O", 0.2676, 0.729, 0.7399], ["Si", 0.1772, 0.043, 0.7632], ["O", 0.8093, 0.5516, 0.8124], ["O", 0.6757, 0.1954, 0.6742], ["Si", 0.1645, 0.7879, 0.7304], ["Ga", 0.9042, 0.3053, 0.4801], ["H", 0.0646, 0.3242, 0.2139], ["H", 0.7577, 0.4646, 0.2689], ["H", 0.0433, 0.8796, 0.1896], ["H", 0.7553, 0.2635, 0.2428], ["H", 0.3467, 0.4855, 0.9171], ["H", 0.0395, 0.0492, 0.828], ["H", 0.0057, 0.6015, 0.8244], ["H", 0.7075, 0.652, 0.8467]]}, "definitions": "The barrier for holes is the channel's valence edge less the insulator's, and that for electrons is the insulator's conduction edge less the channel's. By our own rule, the glass's valence edge passes over one filled level for every 20 anions, which in oxides usually puts it 0.2 to 0.7 eV under the highest, and with nitrogen can put it further. Its conduction edge passes over up to as many empty levels that are spread over fewer than ten atoms.", "run_times": ["r²SCAN and HSE06 on the channel in our DFT code, 2 runs (3 to 12 atoms): 8 to 30 s each on 16 vCPUs (AMD EPYC, Intel Xeon).", "melt, quench and vibrations of the glass with PET-MAD, 6 runs (126 atoms): 2,041 to 3,072 s each on 4 vCPUs (AMD EPYC).", "r²SCAN relaxation of the glass in our DFT code, 6 runs (126 atoms): 145 to 223 s each on 16 vCPUs (AMD EPYC).", "levels of the glass in our DFT code, once with HSE06 and twice with dielectric-dependent PBE0, 6 runs (126 atoms): 369 to 1,123 s each on 16 vCPUs (AMD EPYC, Intel Xeon).", "melt and quench of the film with PET-MAD, 16 runs (148 atoms): 1,185 to 3,159 s each on 4 vCPUs (AMD EPYC, Intel Xeon).", "relaxation of the sheet on the film with PET-MAD and D3, 16 runs (184 atoms): 229 to 668 s each on 4 vCPUs (AMD EPYC, Intel Xeon).", "r²SCAN+rVV10 relaxation of the stack in our DFT code, 16 runs (184 atoms): 61 to 153 s each on 16 vCPUs (AMD EPYC)."]}